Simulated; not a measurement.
{"formula": "CrCmPoO6", "space_group": "P-31c", "property": "magnetic ground state among collinear orders", "method": {"name": "r²SCAN", "program": "dft", "known_error": "On compounds of Ce, Yb and the actinides in our tests, it told rightly whether a magnet has a net moment or is an antiferromagnet in 29 of 41, and gave moments to 30 of 43 that have no magnetic order."}, "notes": ["The moments are spins alone, and a site's is that within a sphere whose radius is about 0.4 of its atom's shortest bond.", "The values with spin–orbit coupling rest on a further run, with no atom moved and the spins started along c. All the others leave it out.", "Nearly all the compounds of Cm and Po from which the hull is built are copies of like elements' compounds, so a missing competing phase is likelier than usual.", "Without spin–orbit coupling, the gap in r²SCAN of a compound of Pb, Bi or Po can be far wider than the real one, as it is in PbTe and Bi₂Te₃."], "caution": "Some of these results are doubtful; see the notes after them.", "values": {"magnetic_order": "antiferromagnetic", "kind_of_order_is_decided_in_this_method": true, "net_moment_μB_per_formula_unit": 0.0, "site_moments_μB": {"Cr": [2.11, -2.11], "Cm": [6.42, -6.42], "O": 0.0}, "with_spin_orbit": {"sizes_of_spin_moments_μB": {"Cr": 2.12, "Cm": 6.23}}, "without_it_on_the_same_k_points": {"sizes_of_spin_moments_μB": {"Cr": 2.11, "Cm": 6.42}}, "list_of_orders": [{"order": "the ground state's order (spins opposed in 1/3 of the Cm–Cr pairs at 3.96 Å, 2/3 of the Cr–Cr pairs at 5.28 Å and 2/3 at 5.89 Å)", "energy_meV_per_magnetic_atom": -42}, {"order": "spins opposed in half of the Cm–Cr pairs at 3.96 Å, 2/3 of the Cr–Cr pairs at 5.28 Å and 1/3 at 5.89 Å", "energy_meV_per_magnetic_atom": -42}, {"order": "spins opposed in 2/3 of the Cm–Cr pairs at 3.96 Å, 2/3 of the Cr–Cr pairs at 5.28 Å and 2/3 at 5.89 Å", "energy_meV_per_magnetic_atom": -41}, {"order": "Cm opposed to Cr (spins opposed in all of the Cm–Cr pairs at 3.96 Å, none of the Cr–Cr pairs at 5.28 Å and none at 5.89 Å)", "energy_meV_per_magnetic_atom": -14.3}, {"order": "parallel spins", "energy_meV_per_magnetic_atom": 0}]}, "structure": {"cell": {"a": 5.292, "c": 10.024}, "sites": [["Cr", "2c", "1/3", "2/3", 0.25], ["Cm", "2b", 0, 0, 0], ["Po", "2d", "2/3", "1/3", 0.25], ["O", "12i", -0.0194, 0.3518, 0.6403]], "relaxed_in": "r²SCAN", "starting_structure": "a guess, made by putting other elements into another crystal's structure, with its cell estimated from like compounds, by learned potentials and a fit to DFT's volumes"}, "ground_state": {"method": "r²SCAN", "program": "dft", "energy_above_hull_meV_per_atom": 137}, "notes_on_the_results": {"notes": ["By their coarse meshes of k-points, the list's energies can be several meV off.", "Spins are opposed in 1/3 of the Cm–Cr pairs at 3.95 Å and in none of the Cm–Cm pairs at 5.01 Å. The spins form (100) layers 1.5 Å apart, three up and three down.", "This is the lowest state found from eight collinear starts. The list's distances and energies, per Cr or Cm atom, are from rougher runs with fewer k-points, on the structure relaxed from parallel spins. With the two compared states relaxed and with the full k-points, this state lies 52 meV per Cr or Cm atom below parallel spins. The list leaves out further states, from −8.7 up.", "By our own fit to the orders' energies, the couplings compete. So a non-collinear order, which this search leaves out, is likely to be lower.", "The ground state's band edges weren't searched for again with spin–orbit coupling, so its gap with that may be too wide."]}}